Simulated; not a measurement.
{"formula": "C14H20O8", "space_group": "C2", "property": "Bader charges", "method": {"name": "r²SCAN+rVV10, with Bader's analysis of the density", "program": "our DFT code", "known_error": "In our tests on over 100 crystals, our DFT code's and VASP's mean charges of an element differed by 0.01 e in the median, and by about 0.3 e at most, in perchlorates, where our DFT code's match a calculation with all the electrons."}, "notes": ["Sites are numbered by element in the order of the structure's list, and are given only where an element's atoms differ by 0.05 e or more.", "A Bader charge is not an oxidation state: in a salt it's usually smaller, and in an alloy it also counts how the atoms share the space.", "Our own script averages the atoms' charges, and gives any maximum of the density on a bond between two like atoms of a non-metal or metalloid to those atoms.", "The remaining notes are on the crystal's structure and ground state.", "In a crystal of molecules, the gap in r²SCAN+rVV10 was typically 35 to 45% narrower than by G₀W₀ in our tests."], "values": {"mean_charges_e": {"C": 0.58, "H": 0.05, "O": -1.16}, "charges_of_unlike_sites_e": {"C1": 0.51, "C2": 0.5, "C3": 0.02, "C4": 1.01, "C5": 0.4, "C6": 1.62, "C7": 0.03, "H1": 0.03, "H2": 0.05, "H3": 0.1, "H4": 0.07, "H5": 0.02, "H6": 0.06, "H7": 0.04, "H8": 0.06, "H9": 0.08, "H10": 0.03, "O1": -1.14, "O2": -1.11, "O3": -1.15, "O4": -1.24}, "mean_basin_volumes_Å3": {"C": 7.0, "H": 6.5, "O": 14.9}}, "structure": {"cell": {"a": 16.671, "b": 5.097, "c": 8.366, "beta": 93.39}, "sites": [["C", "4c", -0.0019, -0.0206, 0.255], ["C", "4c", 0.087, 0, 0.691], ["C", "4c", 0.1154, 0.2828, 0.6599], ["C", "4c", 0.118, 0.0389, 0.423], ["C", "4c", 0.1511, 0.5146, 0.0741], ["C", "4c", 0.1599, 0.4039, 0.802], ["C", "4c", 0.1636, 0.2557, 0.5118], ["H", "4c", -0.0023, 0.0292, 0.1276], ["H", "4c", 0.0183, 0.7764, 0.2716], ["H", "4c", 0.0623, 0.4032, 0.6307], ["H", "4c", 0.1083, 0.4795, 0.1647], ["H", "4c", 0.1273, 0.9038, 0.7816], ["H", "4c", 0.1527, 0.9269, 0.3397], ["H", "4c", 0.1647, 0.4365, 0.443], ["H", "4c", 0.1619, 0.7236, 0.0576], ["H", "4c", 0.2077, 0.4153, 0.1064], ["H", "4c", 0.2251, 0.1928, 0.5429], ["O", "4c", 0.0505, 0.1555, 0.3413], ["O", "4c", 0.0951, 0.8628, 0.5426], ["O", "4c", 0.1145, 0.4023, 0.9292], ["O", "4c", 0.2272, 0.495, 0.8051]], "relaxed_in": "r²SCAN+rVV10", "starting_structure": "a measured one from the Crystallography Open Database"}, "ground_state": {"method": "r²SCAN+rVV10", "program": "our DFT code", "energy_above_hull_meV_per_atom": 222, "magnetic_order": "none"}, "notes_on_the_results": {"notes": ["The basins leave out 2% of the cell, where the density is under 0.001 electrons per bohr³.", "The remaining notes are on the crystal's structure and ground state.", "Its volume ends 6% smaller than in the measured structure from which it began. The calculation leaves out thermal and zero-point expansion."]}, "run_times": {"this_property": ["Our DFT code, r²SCAN+rVV10 single point with Bader charges (42 atoms, 128 k-points): 27 s on 16 vCPUs (Intel Xeon)."]}}